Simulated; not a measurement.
{"formula": "BaMoO3", "space_group": "Cm", "property": "surface energy and band edges", "of": {"face": "(1 1 0)", "terminations": ["Ba, with O at 0.15 Å, 2 O at 0.36 Å, Mo at 0.83 Å, MoO2 at 1.43 Å, Mo at 2.03 Å, 2 O at 2.50 Å, O at 2.68 Å, Ba at 2.84 Å and BaO at 3.93 Å beneath it as cut", "BaO, with Ba at 1.09 Å beneath it as cut"]}, "method": {"name": "r²SCAN+U (U = 2.7 eV on Mo) on a slab", "program": "dft"}, "notes": ["The cut breaks 27.3 Ba–O (2.88 to 3.10 Å) and 2.3 Mo–O (1.97 Å) bonds per nm², for the two new faces together.", "The slab's two sides differ, so its energy and stress are their means, and any pair of numbers is in the order of the terminations.", "With a U, the d or f electrons at a face may have several states, and no other was sought.", "The slab is bare and stoichiometric. A learned potential (PET-OMat) chose its cut.", "The remaining notes are on the crystal's structure and ground state.", "The gap in r²SCAN+U may be too narrow, but a U on Mo or W can also open a gap in a crystal that is really a metal.", "r²SCAN+U can choose the wrong magnetic order, or give one to a crystal that really has none.", "With a U, an order of the d orbitals can distort a crystal far more than it really does."], "caution": "Some of these results are doubtful; see the notes after them.", "values": {"mean_surface_energy_J_per_m2": null, "ionisation_energy_eV": null, "electron_affinity_eV": null}, "structure": {"cell": {"a": 10.257, "b": 5.889, "c": 8.019, "beta": 115.58}, "sites": [["Ba", "2a", 0, 0, 0], ["Ba", "2a", 0.2111, 0, 0.6348], ["Ba", "2a", 0.429, 0, 0.2773], ["Mo", "2a", 0.592, 0, 0.7829], ["Mo", "2a", 0.7151, 0, 0.1356], ["Mo", "2a", 0.8324, 0, 0.4936], ["O", "2a", 0.4947, 0, 0.9573], ["O", "2a", 0.7038, 0, 0.6361], ["O", "2a", 0.9329, 0, 0.3142], ["O", "4b", 0.1905, 0.2698, 0.3091], ["O", "4b", 0.234, 0.2636, 0.9662], ["O", "4b", 0.4606, 0.2539, 0.6392]], "relaxed_in": "r²SCAN+U (U = 2.7 eV on Mo)", "starting_structure": "a calculated one from the Open Quantum Materials Database", "slab": {"atoms": 150, "thickness_A": 24.8, "surface_cell": {"a": 7.99, "b": 11.61, "gamma": 108.4}}}, "ground_state": {"method": "r²SCAN+U", "program": "dft", "energy_above_hull_meV_per_atom": 107, "magnetic_order": "antiferromagnetic"}, "notes_on_the_results": {"notes": ["Those differ slightly, which adds to the error of any difference between the runs, and can by itself fail a check.", "As cut, the slab has an electric field inside, from a polar cut or from charge that passes between its sides, and it wasn't relaxed. Another termination of this face needn't have one. Such a field tilts a slab's levels, and makes its energy depend on its thickness. So its figures are unreliable, and none is given as a value.", "The remaining notes are on the crystal's structure and ground state.", "The crystal's relaxation began in space group R-3m with 15 atoms in the primitive cell, and didn't keep that symmetry.", "The crystal lies 107 meV per atom above another structure of this formula, one built by analogy with a form of SrMoO₃, in space group P4/mmm.", "Another structure of this formula, one from the Materials Project in space group P4/mmm, lies 87 meV per atom below the crystal.", "A U works against bonds between atoms of Mo or W, and favours moments in their place: in our tests with r²SCAN, it removed the pairs of MoO₂'s measured structure, and took the real La₂Mo₂O₇ from 9 to 67 meV per atom above the hull. This crystal has such bonds, so its energy above the hull is probably too high. Here such atoms have moments and lie near enough to bond, so those moments, the structure and any gap may be false."], "on_the_method": {"known_error": "None applies, since it gives no value."}}, "run_times": {"this_property": ["The learned potential PET-OMat, first guess at the structure, which DFT may not use (30 atoms): 12 s on 4 vCPUs (Intel Xeon).", "The learned potential PET-OMat, screening and relaxations of candidate slabs, 5 runs: from 2.0 min (at most 96 atoms, 1 face) to 7.3 min (at most 96 atoms, 8 faces) on 16 vCPUs (AMD EPYC), summing to 22 min.", "r²SCAN+U single point, 2 runs (90 atoms, spin-polarised, cell with vacuum): 52 min (25 k-points) and 2.2 h (100 k-points) on 32 vCPUs.", "r²SCAN+U single point, 22 runs (spin-polarised): from 28 s (30 atoms, 75 k-points) to 36 min (150 atoms, 10 k-points, cell with vacuum) on 16 vCPUs, summing to 2.9 h.", "r²SCAN+U single point, 3 runs (spin-polarised, cell with vacuum): from 8.3 min (90 atoms, 70 k-points) to 47 min (150 atoms, 30 k-points) on 32 vCPUs, summing to 76 min.", "r²SCAN+U relaxation in a fixed cell, 9 runs (spin-polarised): from 4.5 min (30 atoms, 75 k-points, 10 steps) to 40 min (90 atoms, 8 k-points, cell with vacuum, 9 steps) on 16 vCPUs, summing to 1.7 h.", "r²SCAN+U relaxation in a fixed cell, 3 runs (spin-polarised): from 16 min (90 atoms, 35 k-points, cell with vacuum, 11 steps) to 58 min (150 atoms, 8 k-points, cell with vacuum, 26 steps) on 32 vCPUs, summing to 97 min.", "r²SCAN+U single point with band energies (90 atoms, 70 k-points, bands at 29 k-points, spin-polarised, cell with vacuum): 14 min on 32 vCPUs (Intel Xeon).", "r²SCAN+U single point with band energies, 4 runs (spin-polarised): from 10 s (30 atoms, 24 k-points, bands at 1 k-point) to 32 min (150 atoms, 10 k-points, bands at 14 k-points, cell with vacuum) on 16 vCPUs, summing to 39 min.", "HSE06 single point with band energies (30 atoms, 24 k-points, bands at 3 k-points, spin-polarised): 2.0 min on 16 vCPUs (AMD EPYC).", "HSE06 single point with band energies (30 atoms, 24 k-points, bands at 3 k-points, spin-polarised): 45 s on 32 vCPUs (AMD EPYC).", "PBEsol+U single point, 2 runs (30 atoms, 9 k-points, spin-polarised): 17 to 22 s each on 4 vCPUs (AMD EPYC).", "PBEsol+U search for the lowest filling of the orbitals (30 atoms, 9 k-points, spin-polarised, light settings): 2.4 min on 4 vCPUs (AMD EPYC).", "HSE06 single point, unfinished, 2 runs (60 atoms, spin-polarised, cell with vacuum): 20 h (12 k-points) and 20 h (6 k-points) on 16 vCPUs (Intel Xeon).", "Together these used 927 vCPU-hours.", "These runs were for 8 cuts of its faces together."]}}